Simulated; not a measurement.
{"formula": "Rb2(OH)Br", "space_group": "P2_1/m", "property": "point defect", "of": {"defect": "interstitial H"}, "method": {"name": "HSE06 supercell at one k-point, with the atoms held where r²SCAN+rVV10 left them after a search in PBEsol, and corrected for its size", "program": "VASP 6.6.1, with our DFT code for the band gap and the permittivities, and pydefect 0.10.1 for the correction"}, "notes": ["Charges from +1 to −1 were calculated, in a supercell of 50 atoms whose images lie 10.3 Å apart. There, at one mean-value k-point, away from Γ, VASP relaxed eleven defect structures with PBEsol, and then, with r²SCAN+rVV10, the best at each charge that the defect held. A relaxation stops, often at its first step in the second functional, once it is predicted to gain under 4 meV more in the first or 8 meV in the second, and that gain is counted. One that runs out of steps may have up to 50 meV left. The size correction (after Kumagai and Oba) uses a static permittivity of 4.9 to 6.2 by axis.", "Only its likeliest places were calculated, so a lower one may have been missed. Only the nearest neighbours are listed, so longer bonds may be left out.", "The remaining notes are on the crystal's structure and ground state.", "The gap in r²SCAN+rVV10 is typically 20 to 30% too narrow, by our tests."], "caution": "Some of these results are doubtful; see the notes after them.", "structure": {"cell": {"a": 6.848, "b": 4.43, "c": 8.845, "beta": 108.38}, "sites": [["Rb", "2e", 0.207, 0.25, 0.3831], ["Rb", "2e", 0.2175, 0.25, 0.9643], ["O", "2e", 0.808, 0.25, 0.8291], ["H", "2e", 0.6595, 0.25, 0.7886], ["Br", "2e", 0.6764, 0.25, 0.3016]], "relaxed_in": "r²SCAN+rVV10", "starting_structure": "a calculated one from the Materials Project"}, "values": {"host_band_gap_eV": 5.05, "stable_charges": null, "transition_levels": [{"charges": "+1/-1", "above_valence_band_eV": null, "below_conduction_band_eV": null}]}, "ground_state": {"method": "r²SCAN+rVV10", "program": "our DFT code", "energy_above_hull_meV_per_atom": 9, "magnetic_order": "none"}, "notes_on_the_results": {"notes": ["VASP then ran HSE06 on three of the defect's structures and on the perfect cell, with the atoms held. Those are the states that were stable in r²SCAN or might become so, and the hybrid hasn't tested any other charge. The valence-band top is the perfect cell's highest level, moved by r²SCAN's step from its k-point to the true top, and the gap of 5.0 eV is HSE06's by our DFT code.", "As the Fermi level rises through the gap, the defect's charge seems to go from +1 to −1. (+1/−1) isn't settled: at a charge of 0, the study in r²SCAN, with self-interaction taken out, traps its electron, and the hybrid binds it less than that study does, and by under 0.6 eV if at all, on a structure from that study. Whatever that state's energy, the charges +1 and −1 cross 4.09 eV above the valence-band top and 0.96 eV below the conduction-band bottom, so the donor level is at least that deep. The charge of −1 may not be stable at all, since the state at a charge of 0 may lie lower.", "Counting from the valence-band top, the study from r²SCAN+rVV10's energies, in the same gap, has (+1/0) at 3.49 eV; (0/−1) unsettled at 4.30 eV. That study's energy at a charge of 0 isn't plain r²SCAN's, whose self-interaction tends to spread a carrier. The trapped electron's energy is taken from its orbital, as calculated in the same structure without that carrier.", "At a charge of +1, it has 1 O at 0.98 Å, and one O atom has moved 0.8 Å towards it. At a charge of −1, it has 4 Rb at 2.57 to 2.65 Å and 1 O at 3.12 Å.", "With self-interaction taken out, the study in r²SCAN traps an electron 1.56 eV from the conduction-band bottom, at a charge of 0. Methods can differ by half an eV or more on such a carrier, even on one structure.", "These further numbers aren't settled. A state at a charge of 0 isn't counted, since a carrier is bound less than in r²SCAN with its self-interaction taken out. If it is counted, then by HSE06's own states, at +1, 0 and −1, the metastable (+1/0) lies 0.04 eV below the conduction-band bottom.", "HSE06 often makes so wide a gap too narrow, by a few tenths of an eV or, in the widest, by over 2 eV, so levels may lie further from one edge or both than is given, and one just inside the true gap may be missed."], "on_the_method": {"known_error": "This sort of defect wasn't checked systematically, but donors' levels deeper than 0.1 eV were 0.3 eV from measured ones on average, and anion vacancies' 0.5 eV."}}, "run_times": {"this_property": ["Our DFT code, r²SCAN single point, 2 runs (10 atoms): 7 s (36 k-points) and 13 s (144 k-points) on 4 vCPUs (AMD EPYC).", "Our DFT code, r²SCAN single point with band energies (10 atoms, 36 k-points, bands at 96 k-points): 9 s on 16 vCPUs (AMD EPYC).", "Our DFT code, r²SCAN single point with band energies (10 atoms, 36 k-points, bands at 37 k-points): 7 s on 4 vCPUs (AMD EPYC).", "Our DFT code, HSE06 single point with band energies (10 atoms, 30 k-points, bands at 3 k-points): 73 s on 16 vCPUs (Intel Xeon).", "Our DFT code, r²SCAN single point with band energies (10 atoms, 80 k-points, bands at 4 k-points): 9 s on 4 vCPUs (Intel Xeon).", "Our DFT code, r²SCAN DFPT Γ-point phonons, permittivity and Born charges with their ground state (10 atoms, 36 k-points, further k-points of its own for the field's response): 23 s on 16 vCPUs (Intel Xeon).", "pydefect, finite-size charge corrections, 16 runs: 2 to 4 s each on 4 vCPUs (AMD EPYC), summing to 45 s.", "Its runs, timed or not, include those on the perfect crystal, and the semilocal search for the defect's structures."]}}